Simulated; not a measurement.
{"formula": "MgCuGa", "space_group": "Pnma", "property": "plasma frequency and Fermi velocity", "method": {"name": "r²SCAN", "program": "The DFT code and BoltzTraP2 26.3.1", "known_error": "In our tests on 28 metals, its plasma frequencies missed the measured ones by 13% in the median and were mostly too high, most of all in the magnets Fe and FeSn, at 1.7 and 2.6 times the measured."}, "notes": ["BoltzTraP2 interpolated the bands from 1248 irreducible k-points. The sums over the Fermi surface are at 300 K, without spin–orbit coupling. The plasma frequency is Drude's, unscreened. All electrons are taken to have one mean free path λ, which isn't calculated. Correlations that make electrons heavier are left out."], "caution": "The crystal's structure or ground state is in some doubt; see the notes after the results.", "values": {"plasma_frequency_eV": 5.78, "rms_fermi_velocity_1e5_m_per_s": 8.49, "resistivity_times_mean_free_path_1e-16_ohm_m2": 13.2, "lowest_plasma_frequency_eV": 5.15, "highest_plasma_frequency_eV": 6.32, "resistivity_times_mean_free_path_along_best_axis_1e-16_ohm_m2": 10.9, "resistivity_times_mean_free_path_along_worst_axis_1e-16_ohm_m2": 17.0}, "structure": {"cell": {"a": 6.292, "b": 3.97, "c": 7.6}, "sites": [["Mg", "4c", -0.0262, 0.25, 0.1743], ["Cu", "4c", 0.2242, 0.25, 0.6436], ["Ga", "4c", 0.3438, 0.25, 0.9515]], "relaxed_in": "r²SCAN", "starting_structure": "a calculated one from the Open Quantum Materials Database"}, "ground_state": {"method": "r²SCAN", "program": "dft", "energy_above_hull_meV_per_atom": 38, "magnetic_order": "none"}, "notes_on_the_results": {"notes": ["The plasma frequency is 6.32 eV along b, 5.81 along c and 5.15 along a, with a root mean square of 5.78. On their own k-mesh, these sums have 0.28 states per eV and atom at the Fermi level.", "The resistivity times λ is 10.9 × 10⁻¹⁶ Ω m² along b, 13.0 along c and 17.0 along a, with a harmonic mean of 13.2.", "The remaining notes are on the crystal's structure and ground state.", "The crystal's relaxation moved far from the starting structure.", "The crystal lies 38 meV per atom above another structure of this formula, one from our own calculations in space group Cmcm."]}, "run_times": {"this_property": ["r²SCAN single point with band energies, 8 runs (12 atoms, 240 k-points): from 14 s (bands at 320 k-points) to 33 s (bands at 624 k-points) on 16 vCPUs, summing to 3.2 min.", "BoltzTraP2, band interpolation and Boltzmann transport, 4 runs (12 atoms, 9 bands): from 18 s (200 irreducible k-points) to 41 s (1,248 irreducible k-points) on 4 vCPUs (AMD EPYC), summing to 99 s.", "Together these used 58 vCPU-minutes."]}}